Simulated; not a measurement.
{"material": "amorphous Si₀.₈Al₀.₂O₁.₉ on monolayer MoSe₂", "family": "amorphous insulators on monolayer channels", "design": {"channel": "MoSe2", "host": "Si", "guest": "Al", "share": 0.2, "nitrogen": 0}, "what": "one cell of amorphous Si₀.₈Al₀.₂O₁.₉", "formula": "Al8O76Si32", "method": "Quenched from the melt with the learned potential PET-MAD, which also gave the vibrations, and relaxed with its cell in r²SCAN (our DFT code). The gap with vibrations is from one snapshot, so its difference from the gap at rest is noisy. A gap is at Γ. It passes over one filled level for every 20 anions, and up to as many empty ones that are spread over fewer than ten atoms. The optical permittivity is from r²SCAN in VASP.", "check_against_measurements": {"summary": "This method failed its check, against 20 barriers for holes by photoemission on MoS₂ and WS₂ of one or more layers. A change of insulator was 1.31 eV off (root mean square), where 0.5 was allowed and predicting no change gives 1.28. The values were 1.0 eV off, and the worst, one each of TiO₂ and ZnO, 2.5 eV. Three changes of channel on silica were 0.95 eV off, against 0.57. Six conduction edges by internal photoemission were from 0.4 eV too low to 1.4 eV too high. These figures are from before hydrogen was tethered to the anions in the melt. The channel's gap, which the barrier for electrons subtracts, is unchecked, as are the density, the permittivity and the bonds.", "properties": {}}, "caveats": ["By our own rule, a cell is partly crystallised if its cations' strongest Bragg peak is over half a perfect crystal's. Glassy ones have 0.15 to 0.4 of it, and some lie between.", "The hybrid's gaps of these glasses can miss those of real films by about 2 eV either way. Silica's is 9.9 eV against a measured 8.9 (Afanas'ev and Stesmans, 2000)."], "quench_ps": 13.8, "partly_crystallised": false, "density_g_cm3": 2.244, "optical_permittivity_zz": 2.137, "gap_ev": {"r2scan": 5.449, "hse06": 6.557, "dielectric_dependent_pbe0": 9.586, "dielectric_dependent_pbe0_with_vibrations": 9.342}, "cations": {"Al": {"anions_around": 4.25, "median_bond_angstrom": 1.751}, "Si": {"anions_around": 4.0, "median_bond_angstrom": 1.622}}, "largest_force_left_ev_angstrom": 0.063, "structure_from_learned_potential": {"lattice_angstrom": [[11.962, 0.0, 0.0], [0.0, 11.962, 0.0], [0.0, 0.0, 11.962]], "sites_fractional": [["O", 0.5802, 0.7645, 0.9251], ["Si", 0.0446, 0.0584, 0.4905], ["O", 0.3798, 0.9844, 0.5622], ["Si", 0.9382, 0.0769, 0.055], ["Si", 0.0882, 0.907, 0.2886], ["O", 0.0269, 0.5976, 0.3481], ["O", 0.8118, 0.2585, 0.7972], ["Si", 0.3779, 0.2667, 0.146], ["Al", 0.2424, 0.8282, 0.7641], ["O", 0.6402, 0.1507, 0.8913], ["O", 0.8135, 0.6125, 0.874], ["O", 0.7437, 0.039, 0.3623], ["O", 0.2187, 0.634, 0.4527], ["O", 0.5087, 0.7897, 0.1264], ["Si", 0.768, 0.1502, 0.8614], ["O", 0.8635, 0.496, 0.0307], ["O", 0.5216, 0.9722, 0.9948], ["Si", 0.5521, 0.3149, 0.3409], ["O", 0.8758, 0.8191, 0.8132], ["O", 0.2502, 0.9683, 0.7943], ["O", 0.2886, 0.1673, 0.1806], ["Si", 0.2852, 0.2664, 0.6188], ["O", 0.6313, 0.8336, 0.3912], ["Si", 0.3608, 0.6299, 0.8864], ["O", 0.0116, 0.4117, 0.4626], ["O", 0.9484, 0.9403, 0.0027], ["Si", 0.7721, 0.3826, 0.3626], ["Al", 0.8745, 0.9868, 0.2794], ["O", 0.1138, 0.3405, 0.0124], ["Si", 0.5972, 0.489, 0.5023], ["O", 0.0876, 0.3962, 0.2552], ["Al", 0.7893, 0.6229, 0.0379], ["Si", 0.0991, 0.6863, 0.4177], ["O", 0.1521, 0.6024, 0.659], ["O", 0.1733, 0.3338, 0.5836], ["Si", 0.6059, 0.8946, 0.9092], ["O", 0.2361, 0.6048, 0.928], ["O", 0.3654, 0.5617, 0.5916], ["O", 0.595, 0.6201, 0.4605], ["O", 0.0003, 0.9849, 0.3706], ["Si", 0.2875, 0.0959, 0.8132], ["O", 0.5957, 0.2027, 0.4094], ["Si", 0.7206, 0.1597, 0.4388], ["O", 0.9345, 0.43, 0.8145], ["Si", 0.307, 0.0651, 0.4841], ["O", 0.4189, 0.1069, 0.8337], ["Si", 0.126, 0.6282, 0.001], ["Si", 0.9787, 0.817, 0.072], ["O", 0.0395, 0.735, 0.5301], ["O", 0.29, 0.7705, 0.6201], ["O", 0.58, 0.9732, 0.2203], ["O", 0.4578, 0.2814, 0.256], ["Si", 0.5461, 0.6936, 0.0358], ["Si", 0.2978, 0.0452, 0.2307], ["O", 0.1748, 0.9888, 0.2333], ["O", 0.8722, 0.4489, 0.3041], ["O", 0.0428, 0.1909, 0.4681], ["O", 0.8443, 0.123, 0.9711], ["O", 0.8162, 0.0423, 0.7828], ["Si", 0.0524, 0.6985, 0.6627], ["O", 0.5453, 0.8008, 0.5899], ["O", 0.2508, 0.1692, 0.7041], ["O", 0.7435, 0.9045, 0.6062], ["O", 0.3495, 0.7521, 0.8305], ["O", 0.5572, 0.4806, 0.6327], ["O", 0.7088, 0.718, 0.7122], ["O", 0.8742, 0.7372, 0.0657], ["O", 0.1325, 0.7971, 0.3453], ["O", 0.2257, 0.1621, 0.9156], ["Si", 0.9383, 0.3025, 0.774], ["Si", 0.0057, 0.4618, 0.3355], ["Si", 0.428, 0.4791, 0.6789], ["O", 0.4408, 0.621, 0.9969], ["O", 0.3056, 0.3766, 0.1294], ["O", 0.5972, 0.9103, 0.7743], ["O", 0.3722, 0.9646, 0.152], ["O", 0.4099, 0.5328, 0.8015], ["O", 0.5121, 0.4104, 0.4303], ["Al", 0.8205, 0.0247, 0.6306], ["Si", 0.6525, 0.8361, 0.6734], ["Si", 0.5525, 0.7459, 0.4555], ["Si", 0.6744, 0.9253, 0.3039], ["O", 0.6527, 0.6266, 0.0786], ["O", 0.0952, 0.7619, 0.0325], ["O", 0.0291, 0.2301, 0.8416], ["O", 0.4575, 0.217, 0.0487], ["O", 0.9629, 0.2954, 0.6424], ["O", 0.7235, 0.4445, 0.4766], ["O", 0.6636, 0.3681, 0.2811], ["O", 0.929, 0.6497, 0.6933], ["O", 0.3267, 0.1966, 0.5087], ["O", 0.7843, 0.8785, 0.2464], ["O", 0.9933, 0.8745, 0.1971], ["Si", 0.9182, 0.5195, 0.9107], ["Al", 0.5055, 0.1347, 0.9424], ["Al", 0.847, 0.9352, 0.8872], ["Si", 0.8311, 0.7022, 0.7698], ["O", 0.3456, 0.0426, 0.3563], ["O", 0.4244, 0.7712, 0.4294], ["O", 0.7244, 0.9248, 0.9593], ["O", 0.9584, 0.0192, 0.5827], ["O", 0.0276, 0.5952, 0.9139], ["O", 0.1328, 0.5569, 0.1113], ["O", 0.7446, 0.129, 0.565], ["Si", 0.1112, 0.2231, 0.9518], ["Al", 0.1636, 0.4144, 0.1299], ["O", 0.1749, 0.0223, 0.4948], ["O", 0.0567, 0.1301, 0.0363], ["Al", 0.3968, 0.8446, 0.5526], ["Si", 0.2575, 0.6379, 0.5812], ["Si", 0.0482, 0.3085, 0.5386], ["Si", 0.4954, 0.9232, 0.1261], ["O", 0.8088, 0.2537, 0.3949], ["O", 0.3764, 0.354, 0.6679], ["O", 0.1019, 0.7921, 0.7444], ["O", 0.898, 0.0844, 0.1798]]}, "structure_after_r2scan": {"lattice_angstrom": [[12.078, 0.141, 0.041], [0.141, 11.845, -0.303], [0.041, -0.303, 12.066]], "sites_fractional": [["O", 0.5849, 0.7632, 0.92], ["Si", 0.0411, 0.0575, 0.4897], ["O", 0.3733, 0.9808, 0.5633], ["Si", 0.9316, 0.0831, 0.0568], ["Si", 0.0856, 0.9074, 0.286], ["O", 0.0199, 0.5958, 0.3575], ["O", 0.8112, 0.2618, 0.8032], ["Si", 0.3741, 0.2635, 0.1562], ["Al", 0.2416, 0.8275, 0.7642], ["O", 0.6376, 0.157, 0.894], ["O", 0.8219, 0.6185, 0.871], ["O", 0.7426, 0.035, 0.3641], ["O", 0.2177, 0.6387, 0.446], ["O", 0.511, 0.7927, 0.1201], ["Si", 0.7642, 0.1544, 0.8617], ["O", 0.8686, 0.5041, 0.0261], ["O", 0.5273, 0.9748, 0.9967], ["Si", 0.5558, 0.3127, 0.3414], ["O", 0.8798, 0.8231, 0.8091], ["O", 0.2501, 0.9703, 0.7858], ["O", 0.2862, 0.1675, 0.1953], ["Si", 0.2827, 0.266, 0.6232], ["O", 0.6283, 0.8341, 0.3863], ["Si", 0.3605, 0.6322, 0.8839], ["O", 0.0162, 0.4108, 0.468], ["O", 0.9505, 0.9449, 0.0004], ["Si", 0.7748, 0.3731, 0.3668], ["Al", 0.8727, 0.9823, 0.2719], ["O", 0.1138, 0.3469, 0.0117], ["Si", 0.6008, 0.4922, 0.5017], ["O", 0.0883, 0.3986, 0.2558], ["Al", 0.7919, 0.6312, 0.032], ["Si", 0.0954, 0.689, 0.4181], ["O", 0.1535, 0.6002, 0.6476], ["O", 0.1691, 0.3344, 0.5967], ["Si", 0.6113, 0.8934, 0.9087], ["O", 0.2413, 0.6033, 0.9315], ["O", 0.363, 0.5535, 0.5788], ["O", 0.6052, 0.6218, 0.4598], ["O", 0.9968, 0.9893, 0.3672], ["Si", 0.2872, 0.0969, 0.8161], ["O", 0.5962, 0.2036, 0.4125], ["Si", 0.7189, 0.1571, 0.4431], ["O", 0.9386, 0.4307, 0.8121], ["Si", 0.2994, 0.056, 0.4849], ["O", 0.4166, 0.1028, 0.8412], ["Si", 0.1307, 0.6288, 0.0032], ["Si", 0.9795, 0.8229, 0.0663], ["O", 0.0414, 0.7427, 0.5336], ["O", 0.2935, 0.7657, 0.6222], ["O", 0.5803, 0.9752, 0.2217], ["O", 0.4592, 0.28, 0.2602], ["Si", 0.5497, 0.6942, 0.0274], ["Si", 0.2954, 0.0418, 0.2342], ["O", 0.1753, 0.9822, 0.2318], ["O", 0.8746, 0.4373, 0.3123], ["O", 0.047, 0.1901, 0.4697], ["O", 0.8399, 0.12, 0.9681], ["O", 0.8119, 0.0437, 0.7802], ["Si", 0.0546, 0.6988, 0.6609], ["O", 0.5498, 0.8038, 0.5895], ["O", 0.2569, 0.1777, 0.7149], ["O", 0.7452, 0.9016, 0.6049], ["O", 0.3446, 0.7555, 0.836], ["O", 0.5567, 0.486, 0.6291], ["O", 0.7153, 0.7176, 0.7094], ["O", 0.8764, 0.745, 0.0586], ["O", 0.1203, 0.7945, 0.3406], ["O", 0.217, 0.1554, 0.921], ["Si", 0.937, 0.2998, 0.7752], ["Si", 0.0051, 0.4579, 0.3431], ["Si", 0.4271, 0.479, 0.6688], ["O", 0.4463, 0.6217, 0.9871], ["O", 0.3023, 0.3747, 0.1385], ["O", 0.6004, 0.9107, 0.7765], ["O", 0.3738, 0.9671, 0.1487], ["O", 0.4056, 0.5367, 0.7906], ["O", 0.5161, 0.417, 0.4266], ["Al", 0.8176, 0.0247, 0.6287], ["Si", 0.6571, 0.8358, 0.6726], ["Si", 0.557, 0.7474, 0.4538], ["Si", 0.6736, 0.9234, 0.3024], ["O", 0.6562, 0.6283, 0.0699], ["O", 0.0979, 0.7659, 0.0328], ["O", 0.025, 0.2269, 0.8436], ["O", 0.4514, 0.2097, 0.0567], ["O", 0.9604, 0.2909, 0.6438], ["O", 0.7253, 0.4405, 0.4801], ["O", 0.6695, 0.3567, 0.2835], ["O", 0.9349, 0.6465, 0.6896], ["O", 0.3145, 0.1895, 0.5112], ["O", 0.7821, 0.8733, 0.2414], ["O", 0.9897, 0.8817, 0.1938], ["Si", 0.925, 0.5243, 0.9089], ["Al", 0.5053, 0.1322, 0.9462], ["Al", 0.8483, 0.9426, 0.8856], ["Si", 0.8367, 0.7034, 0.7667], ["O", 0.3409, 0.0308, 0.358], ["O", 0.4281, 0.7655, 0.433], ["O", 0.7283, 0.9244, 0.9571], ["O", 0.9545, 0.0228, 0.5802], ["O", 0.0354, 0.5943, 0.9145], ["O", 0.1362, 0.5628, 0.1132], ["O", 0.7386, 0.1285, 0.5681], ["Si", 0.1047, 0.2249, 0.9542], ["Al", 0.1629, 0.4185, 0.1329], ["O", 0.1692, 0.0132, 0.4936], ["O", 0.0444, 0.1442, 0.0425], ["Al", 0.3981, 0.8401, 0.558], ["Si", 0.2579, 0.6353, 0.5726], ["Si", 0.0485, 0.3089, 0.5444], ["Si", 0.4983, 0.9275, 0.1247], ["O", 0.81, 0.2449, 0.4008], ["O", 0.3799, 0.3522, 0.6589], ["O", 0.1037, 0.7902, 0.7481], ["O", 0.8852, 0.0851, 0.1789]]}, "run_times": ["r²SCAN and HSE06 on the channel in our DFT code, 2 runs (3 to 12 atoms): 10 to 58 s each on 16 vCPUs (AMD EPYC).", "melt, quench and vibrations of the glass with PET-MAD, 6 runs (116 atoms): 2,184 to 2,346 s each on 4 vCPUs (AMD EPYC).", "r²SCAN relaxation of the glass in our DFT code, 6 runs (116 atoms): 107 to 225 s each on 16 vCPUs (AMD EPYC, Intel Xeon).", "levels of the glass in our DFT code, once with HSE06 and twice with dielectric-dependent PBE0, 6 runs (116 atoms): 189 to 423 s each on 16 vCPUs (AMD EPYC).", "melt and quench of the film with PET-MAD, 16 runs (157 atoms): 2,177 to 3,056 s each on 4 vCPUs (AMD EPYC).", "relaxation of the sheet on the film with PET-MAD and D3, 16 runs (193 atoms): 630 to 1,792 s each on 4 vCPUs (AMD EPYC).", "r²SCAN+rVV10 relaxation of the stack in our DFT code, 16 runs (193 atoms): 75 to 249 s each on 16 vCPUs (AMD EPYC, Intel Xeon)."]}